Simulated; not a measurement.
{"formula": "Sr2TeSe", "space_group": "R-3m", "property": "lattice thermal conductivity", "of": {"temperature_K": 300}, "method": {"name": "the phonons' Boltzmann equation with three-phonon, four-phonon and isotope scattering, and wave-like tunnelling between branches, on forces from r²SCAN+rVV10", "program": "The DFT code, phono3py 4.13 and FourPhonon 1.3, with our own scripts for the force constants", "known_error": "In our test of r²SCAN near 300 K on 44 crystals that are bonded in three dimensions, it lay typically 13% above single crystals' measured values and 50% above polycrystals', and one in ten was off by a factor of 2."}, "notes": ["Te and Se are ordered here on sites with like surroundings, over which a real sample may mix them at random. The conductivity is the ordered model's. Scattering by disorder is left out, so the disordered alloy's may be several times lower, above all where it mixes unlike masses.", "The conductivity is a mean over directions, for the perfect lattice as it is at 0 K, whether or not that survives to this temperature.", "The force constants were fitted to the forces in 108 randomly displaced supercells, with Born charges found by perturbation theory with r²SCAN.", "The strongest bonds set the cubic forces' share, which says little of a loosely held atom.", "The carriers' medians are weighted by the heat that each mode carries, and that of the free path needn't be the product of the other two. These medians follow whichever modes still carry the heat, so more scattering can raise them.", "Branches are counted from the lowest at each wavevector.", "The phonons' mesh has 3,249 wavevectors, and a listed mode's share of the heat is that of all its equivalent wavevectors together. The modes nearest Γ also stand for the longer waves that the mesh misses, so their shares, and those of the lowest frequencies, depend on the mesh. The four-phonon rates are sampled at random, so the lifetime and share of a mode that is scattered mostly that way can be far off.", "Tunnelling between branches is in the conductivity, and is left out of the shares of the heat and of the medians.", "The grains' walls are taken to scatter every phonon. The values by axis within one grain include tunnelling.", "Wavevectors q are in the reciprocal axes of the conventional cell.", "The values leave out spin–orbit coupling.", "The remaining notes are on the crystal's structure and ground state.", "The gap in r²SCAN+rVV10 is typically 20 to 30% too narrow, by our tests.", "With spin–orbit coupling a gap in r²SCAN+rVV10 is usually too narrow, so it needn't be nearer the real one than the gap without."], "structure": {"cell": {"a": 4.557, "c": 22.413}, "sites": [["Sr", "6c", 0, 0, 0.2449], ["Te", "3a", 0, 0, 0], ["Se", "3b", 0, 0, 0.5]], "relaxed_in": "r²SCAN+rVV10", "starting_structure": "a calculated one from the Alexandria database"}, "values": {"conductivity_W_per_m_K": 8.0, "conductivity_by_axis_W_per_m_K": {"a": 7.7, "b": 7.7, "c": 8.7}, "isotopically_pure_conductivity_W_per_m_K": 8.3, "conductivity_in_100_nm_grains_W_per_m_K": 5.7, "conductivity_by_axis_within_one_100_nm_grain_W_per_m_K": {"a": 5.6, "b": 5.6, "c": 6.0}, "frequency_below_which_heat_is_carried_in_100_nm_grains_cm-1": {"50%": 73, "90%": 118}, "percent_of_heat_by_the_lowest_three_branches_in_100_nm_grains": 54, "lattice_thermal_diffusivity_mm2_per_s": 6.7, "isochoric_heat_capacity_MJ_per_m3_K": 1.2, "heat_carriers": {"median_free_path_nm": 28, "median_speed_km_per_s": 1.9, "median_lifetime_ps": 13, "percent_of_heat_capacity_that_carries_half_the_heat": 7.6}, "frequency_below_which_heat_is_carried_cm-1": {"50%": 63, "90%": 114}, "percent_of_heat_by_frequency_cm-1": {"0 to 20": 8, "20 to 40": 17, "40 to 60": 20, "60 to 80": 18, "80 to 100": 16, "100 to 120": 15, "120 to 140": 4, "over 140": 3}, "percent_of_heat_by_branch": {"1": 27, "2": 19, "3": 16, "4": 9, "5": 12, "6": 7, "7 to 12": 10}, "modes_that_carry_the_most_heat": [{"branch": 1, "at": "q = (1/19, 1/19, 0)", "equivalent_wavevectors": 6, "frequency_cm-1": 15, "speed_km_per_s": 2.0, "lifetime_ps": 360, "percent_of_heat": 1.4}, {"branch": 3, "at": "q = (0, 0, 1/3)", "equivalent_wavevectors": 2, "frequency_cm-1": 19, "speed_km_per_s": 3.7, "lifetime_ps": 160, "percent_of_heat": 1.2}, {"branch": 1, "at": "q = (0, 1/19, 1/3)", "equivalent_wavevectors": 6, "frequency_cm-1": 14, "speed_km_per_s": 2.1, "lifetime_ps": 210, "percent_of_heat": 1.2}, {"branch": 1, "at": "q = (1/19, 1/19, 2/3)", "equivalent_wavevectors": 12, "frequency_cm-1": 25, "speed_km_per_s": 1.9, "lifetime_ps": 170, "percent_of_heat": 1.0}, {"branch": 1, "at": "q = (1/19, 0, 1/3)", "equivalent_wavevectors": 6, "frequency_cm-1": 14, "speed_km_per_s": 2.1, "lifetime_ps": 180, "percent_of_heat": 1.0}, {"branch": 2, "at": "q = (1/19, 0, 1/3)", "equivalent_wavevectors": 6, "frequency_cm-1": 14, "speed_km_per_s": 2.2, "lifetime_ps": 140, "percent_of_heat": 0.9}, {"branch": 3, "at": "q = (1/19, 0, 0)", "equivalent_wavevectors": 6, "frequency_cm-1": 18, "speed_km_per_s": 4.2, "lifetime_ps": 39, "percent_of_heat": 0.9}, {"branch": 1, "at": "q = (2/19, 1/19, 1/3)", "equivalent_wavevectors": 12, "frequency_cm-1": 25, "speed_km_per_s": 1.9, "lifetime_ps": 97, "percent_of_heat": 0.6}], "heat_capacity_weighted_anharmonic_linewidth_percent_of_frequency": 0.84, "cubic_forces_at_classical_thermal_displacements_percent_of_harmonic": 19, "four_phonon_percent_of_heat_carrying_phonons_scattering": 15, "tunnelling_percent_of_conductivity": 1}, "ground_state": {"method": "r²SCAN+rVV10", "program": "dft", "energy_above_hull_meV_per_atom": 17, "magnetic_order": "none"}, "notes_on_the_results": {"notes": ["The conductivity would be 29% higher without four-phonon scattering, and 7% lower in the relaxation-time approximation.", "Our own correction for the longest sound waves, which phono3py's mesh samples poorly, gives 4% of the conductivity.", "By the fitted force constants, the lowest optical mode at Γ is 100 cm⁻¹, moving the atoms mostly perpendicular to c, with 100% of its kinetic energy on Sr; and the lowest mode of the waves that double the cell, at q = (0, 0, 3/2), is 54 cm⁻¹, moving the atoms mostly perpendicular to c, with 60% of its kinetic energy on Te and 40% on Sr. A mode can be low because its atoms are heavy, so these shares needn't show which atom is held most loosely.", "A separate calculation of its harmonic spectrum, by frozen waves, found no imaginary mode at its own wavevectors."]}, "run_times": {"this_property": ["Drawing of randomly displaced supercells: 1 s on 4 vCPUs (AMD EPYC).", "r²SCAN+rVV10 single point, 58 runs: from 8 s (16 atoms, 2×2×2 k-mesh) to 26 s (24 atoms, 2×2×2 k-mesh) on 4 vCPUs (AMD EPYC), summing to 18 min.", "r²SCAN+rVV10 single point, 54 runs: from 6 s (20 atoms, 16 k-points) to 27 s (32 atoms, 18 k-points) on 16 vCPUs (AMD EPYC), summing to 11 min.", "r²SCAN DFPT permittivity and Born charges with their ground state (4 atoms, 108 k-points, further k-points of its own for the field's response): 35 s on 4 vCPUs (AMD EPYC).", "phono3py and FourPhonon, phonon Boltzmann transport with three-phonon scattering and randomly sampled four-phonon processes, after a fit of force constants to given forces (4 atoms, 3,249 three-phonon q-points): 2.6 min on 16 vCPUs (AMD EPYC).", "Together these used 4.7 vCPU-hours."]}}